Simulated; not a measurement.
{"formula": "NiAuI4", "space_group": "C2/m", "property": "magnetic ground state among collinear orders", "method": {"name": "r²SCAN+U+rVV10 (U = 2.4 eV on Ni)", "program": "dft", "known_error": "On oxides and halides with a U in our tests, it told rightly whether a magnet has a net moment or is an antiferromagnet in 158 of 184, missed measured ordered moments by 0.3 μB on average, and gave an order to 10 of 11 that really have none. Its competing phases and elements may have used any of our builds. Put on one zero, their energies agreed within 0.13 meV per atom in nine of ten, but about one magnetic run in fifty ended in another state."}, "notes": ["The moments are spins alone, and a site's is that within a sphere whose radius is about 0.4 of its atom's shortest bond.", "A label such as I1 counts that element's sites, in the structure's order.", "The values with spin–orbit coupling rest on a further run, with no atom moved and the spins started along c. All the others leave it out."], "caution": "Some of these results are doubtful; see the notes after them.", "structure": {"cell": {"a": 14.538, "b": 3.966, "c": 7.443, "beta": 116.29}, "sites": [["Ni", "2a", 0, 0, 0], ["Au", "2d", 0, 0.5, 0.5], ["I", "4i", 0.1135, 0, 0.432], ["I", "4i", 0.3715, 0, 0.0026]], "relaxed_in": "r²SCAN+U+rVV10 (U = 2.4 eV on Ni)", "starting_structure": "a calculated one from the Alexandria database"}, "values": {"magnetic_order": "antiferromagnetic", "kind_of_order_is_decided_in_this_method": true, "net_moment_μB_per_formula_unit": 0.0, "site_moments_μB": {"Ni": [1.53, -1.53], "Au": [0.26, -0.26], "I1": [0.22, -0.22], "I2": [0.11, -0.11]}, "with_spin_orbit": {"sizes_of_spin_moments_μB": {"Ni": 1.52, "Au": 0.24, "I": {"from": 0.11, "to": 0.2}}}, "without_it_on_the_same_k_points": {"sizes_of_spin_moments_μB": {"Ni": 1.53, "Au": 0.25, "I": {"from": 0.11, "to": 0.22}}}, "list_of_orders": [{"order": "the ground state's order (spins opposed in none of the Ni–Ni pairs at 3.97 Å, none at 7.44 Å and all at 7.53 Å)", "energy_meV_per_magnetic_atom": -22}, {"order": "parallel spins", "energy_meV_per_magnetic_atom": 0}, {"order": "spins opposed in all of the Ni–Ni pairs at 3.97 Å, none at 7.44 Å and half at 7.53 Å", "energy_meV_per_magnetic_atom": 20}, {"order": "spins opposed in all of the Ni–Ni pairs at 3.97 Å, all at 7.44 Å and half at 7.53 Å", "energy_meV_per_magnetic_atom": 22}]}, "ground_state": {"method": "r²SCAN+U+rVV10", "program": "dft", "energy_above_hull_meV_per_atom": 67}, "notes_on_the_results": {"notes": ["By their coarse meshes of k-points, the list's energies can be several meV off.", "The crystal's relaxation moved far from the starting structure.", "Spins are parallel out to 7.44 Å, and opposed in all of the Ni–Ni pairs at 7.53 Å and in none at 7.93 Å. The spins form alternating (100) layers, 6.5 Å apart.", "This is the lowest state found from 24 collinear starts. The list's distances and energies, per Ni, are from rougher runs with fewer k-points, on one structure close to the final one. With the two compared states relaxed and with the full k-points, this state lies 19.2 meV per Ni below parallel spins. The list leaves out further states.", "The electrons with a U may settle in several states, and this is the lowest that a search found in this cell.", "The crystal comes out as a metal with its U, which suits insulators: a U favours moments, and an order of charges or orbitals that would open a gap can be missed.", "Spin–orbit coupling takes the ground state's density of states at the Fermi level from 0.22 to 0.29 per eV per atom. The coupling's change in the states at the Fermi level is only rough, above all near a band's edge, since its tetrahedra aren't corrected for the bands' curvature. Both figures are averages over about 0.1 eV, which in a semimetal can be far above the density at the Fermi level itself."]}}